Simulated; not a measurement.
{"formula": "EuAmV2O8", "space_group": "I-4m2", "property": "relaxed structure and formation energy", "method": {"name": "r²SCAN", "program": "dft", "known_error": "On compounds of Pa to Cm in our tests, with or without rVV10, it missed over 50 measured formation enthalpies by 0.07 to 0.08 eV per atom and 147 volumes by 2.2% on average."}, "notes": ["DFT took every step of the relaxation. No distortion of lower symmetry was looked for, except any that an order of spins or orbitals brings, so the crystal may be unstable against one.", "The values with spin–orbit coupling rest on a further run, with no atom moved and the spins started along c. All the others leave it out. With Pa to Cm we haven't tested the coupling's effect on the formation energy against measurement, and it can differ much between functionals and between programs.", "The hull is built from a list of measured and predicted phases of these elements, in the same method. Most of those were relaxed by a learned potential and then loosely by DFT, which in a few left the potential's cell as it was.", "In our tests the cohesive energies of 22 transition metals missed by 0.4 eV per atom on average, and a compound carries its elements' errors in proportion.", "In our tests the cohesive energies of Th to Cm missed by up to 1 eV per atom.", "The density takes Am's mass number as 243.", "The states at the Fermi level are averaged over about 0.1 eV.", "A label such as V1 counts that element's sites, in the structure's order.", "Our list of phases has no other structure of this formula, so none was compared.", "Nearly all the compounds of Am from which the hull is built are copies of like elements' compounds, so a missing competing phase is likelier than usual.", "r²SCAN can make the volume of a compound of divalent Eu 5% too small. It also binds trivalent Eu too weakly, by about 0.6 eV for each Eu atom beyond its usual error, in our test against measurement.", "A partly filled 5f shell has several states in r²SCAN, and a calculation can end in one that is up to 0.1 eV per atom above the lowest, with another gap and another ranking of the magnetic orders. In our tests against measurement, r²SCAN bound trivalent americium too weakly, by about 0.8 eV for each Am atom, and tetravalent by 0.4. So it can make americium divalent where it really isn't.", "The moments on americium are the spins alone, without the orbital moment. In trivalent americium, the usual kind, the orbital moment cancels the spin, so americium may really have no moment.", "Americium has no stable isotope, so this crystal is radioactive.", "r²SCAN can give a metal moments that are too large, or that the real one lacks, and can choose the wrong order."], "caution": "Some of these results are doubtful; see the notes after them.", "values": {"formation_energy_eV_per_atom": -3.008, "energy_above_hull_meV_per_atom": 0, "cohesive_energy_eV_per_atom": 6.05, "band_gap_eV": 0.0, "states_at_fermi_level_per_eV_per_atom": 0.78, "unenhanced_sommerfeld_coefficient_mJ_per_K2_per_mol_of_atoms": 1.83, "density_g_per_cm3": 6.13, "volume_Å3_per_atom": 14.11, "magnetic_order": "ferromagnetic", "kind_of_order_is_decided_in_this_method": false, "net_moment_μB_per_formula_unit": 12.0, "formation_energy_with_spin_orbit_eV_per_atom": -3.035, "band_gap_with_spin_orbit_eV": 0.0, "states_at_fermi_level_with_spin_orbit_per_eV_per_atom": 0.82, "dimensions_of_bonding": 3, "is_polar": false, "nearest_neighbours_Å": {"V–O": 1.71, "Am–O": 2.37, "Eu–O": 2.38}, "neighbours": {"Eu": "8 O (4 at 2.38 and 4 at 2.50 Å) [distorted EuO₈ triangular dodecahedron]", "Am": "8 O (4 at 2.37 and 4 at 2.47 Å) [distorted AmO₈ triangular dodecahedron]", "V1": "4 O at 1.71 Å [VO₄ tetrahedron, angles 102 to 114°]", "V2": "4 O at 1.71 Å [VO₄ tetrahedron, angles 100 to 114°]", "O1": "1 V at 1.71 Å, 1 Am at 2.37 Å and 1 Eu at 2.50 Å", "O2": "1 V at 1.71 Å, 1 Eu at 2.38 Å and 1 Am at 2.47 Å"}, "shortest_distances_of_other_pairs_Å": {"Eu–V": 3.2, "Am–V": 3.2, "Eu–Am": 3.98, "V–V": 3.98}, "lowest_mixture_of_other_formulas": [{"formula": "EuAm3V4O16", "space_group": "P-4m2", "share_of_atoms": 0.667, "formation_energy_eV_per_atom": -3.005, "structure_is_by_analogy": true}, {"formula": "EuVO4", "space_group": "I4_1/amd", "share_of_atoms": 0.333, "formation_energy_eV_per_atom": -2.981, "structure_is_from": "the Materials Project"}], "energy_above_that_mixture_meV_per_atom": -11}, "structure": {"cell": {"a": 7.28, "c": 6.392}, "sites": [["Eu", "2a", 0, 0, 0], ["Am", "2c", 0, 0.5, 0.25], ["V", "2b", 0, 0, 0.5], ["V", "2d", 0, 0.5, 0.75], ["O", "8i", 0.1822, 0, 0.6692], ["O", "8i", 0.32, 0, 0.0784]], "relaxed_in": "r²SCAN", "before_relaxation": {"source": "a guess, made by putting other elements into another crystal's structure, with its cell estimated from like compounds, by learned potentials and a fit to DFT's volumes", "space_group": "I-4m2", "cell": {"a": 7.31, "c": 6.41}, "sites": [["Eu", "2a", 0, 0, 0], ["Am", "2c", 0, 0.5, 0.25], ["V", "2b", 0, 0, 0.5], ["V", "2d", 0, 0.5, 0.75], ["O", "8i", 0.1828, 0, 0.6682], ["O", "8i", 0.3206, 0, 0.0773]]}}, "notes_on_the_results": {"notes": ["Through its 8 O, Eu shares edges with 4 Am and 2 V, and corners with 4 V. Through its 8 O, Am shares edges with 4 Eu and 2 V, and corners with 4 V. Through its 4 O, V1 shares edges with 2 Eu, and corners with 4 Am. Through its 4 O, V2 shares edges with 2 Am, and corners with 4 Eu.", "The formation energy is relative to distorted bcc Eu (antiferromagnetic in r²SCAN), distorted double hcp Am (antiferromagnetic in r²SCAN, unlike the real metal), bcc V and O₂ molecules.", "The relaxed crystal is itself among the listed phases, one built by analogy with a form of CaCeV₂O₈.", "Its Eu has a moment of about 6 μB, which marks it as trivalent, or nearly so. The real trivalent ion has no moment in its ground state, since its orbital moment, which is left out here, cancels its spin. r²SCAN also puts its one empty majority-spin 4f level at or just above the Fermi level, which closes any real gap or makes it far too narrow.", "The magnetic order is undecided, since the lowest states are too close to rank with confidence.", "A distortion to a lower symmetry strains the crystal by up to 0.9% and shifts atoms by up to 0.02 Å, which is averaged out in the structure that is given.", "Any gap is under 0.05 eV. Its Fermi level lies less than 0.1 eV below a gap of about 0.4 eV, with 1 hole between them for every 12 atoms. r²SCAN puts europium's filled 4f states too high, which often closes a gap, and then makes its magnetic order unreliable. In that functional the crystal's electrons nearly fill whole bands, so the real one may well be a semiconductor. r²SCAN puts the filled 5f levels of americium too high and the empty ones too low, which can close a gap, and then makes its magnetic order unreliable."]}, "run_times": {"relaxation_and_ground_state": ["r²SCAN single point, 15 runs (12 atoms, spin-polarised): from 57 s (192 k-points, light settings) to 5.6 min (5×5×5 k-mesh, light settings) on 4 vCPUs (Intel Xeon), summing to 31 min.", "r²SCAN single point, 11 runs (spin-polarised): from 24 s (12 atoms, 8×8×8 k-mesh) to 11 min (24 atoms, 96 k-points, light settings) on 16 vCPUs, summing to 55 min.", "r²SCAN single point (24 atoms, 256 k-points, spin-polarised): 14 min on 32 vCPUs (Intel Xeon).", "r²SCAN relaxation, 9 runs (spin-polarised): from 64 s (12 atoms, 6×6×6 k-mesh, 6 steps) to 14 min (24 atoms, 256 k-points, 3 steps) on 16 vCPUs, summing to 66 min.", "r²SCAN relaxation (24 atoms, 108 k-points, spin-polarised, 7 steps): 30 min on 32 vCPUs (Intel Xeon).", "r²SCAN relaxation, with its SCF unconverged (24 atoms, 108 k-points, spin-polarised): 7.5 min on 16 vCPUs (Intel Xeon).", "r²SCAN single point with band energies, 2 runs (12 atoms, 8×8×8 k-mesh, spin-polarised): 2.5 min (bands at 15 k-points) and 2.7 min (bands at 374 k-points) on 16 vCPUs (Intel Xeon).", "r²SCAN single point with density of states (12 atoms, 5×5×5 k-mesh, 10×10×10 k-mesh for the density of states, spin-polarised): 72 s on 16 vCPUs (Intel Xeon).", "r²SCAN+SOC single point with density of states (12 atoms, 5×5×5 k-mesh, 10×10×10 k-mesh for the density of states): 7.0 min on 16 vCPUs (AMD EPYC).", "Together these used 63 vCPU-hours."]}}